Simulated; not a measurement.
{"formula": "Ca9Sn3O2", "space_group": "P-3m1", "property": "Bader charges", "method": {"name": "r²SCAN, with Bader's analysis of the density", "program": "our DFT code", "known_error": "In our tests on over 100 crystals, our DFT code's and VASP's mean charges of an element differed by 0.01 e in the median, and by about 0.3 e at most, in perchlorates, where our DFT code's match a calculation with all the electrons."}, "notes": ["Sites are numbered by element in the order of the structure's list, and are given only where an element's atoms differ by 0.05 e or more.", "A Bader charge is not an oxidation state: in a salt it's usually smaller, and in an alloy it also counts how the atoms share the space.", "Our own script averages the atoms' charges, and gives any maximum of the density on a bond between two like atoms of a non-metal or metalloid to those atoms.", "The values leave out spin–orbit coupling."], "caution": "The crystal's structure or ground state is in some doubt; see the notes after the results.", "structure": {"cell": {"a": 6.902, "c": 8.457}, "sites": [["Ca", "3e", 0.5, 0, 0], ["Ca", "6i", 0.1707, 0.8293, 0.3274], ["Sn", "1a", 0, 0, 0], ["Sn", "2d", "1/3", "2/3", 0.667], ["O", "2d", "1/3", "2/3", 0.1637]], "relaxed_in": "r²SCAN", "starting_structure": "a calculated one from the Alexandria database"}, "values": {"mean_charges_e": {"Ca": 1.32, "Sn": -2.58, "O": -1.57}, "charges_of_unlike_sites_e": {"Ca1": 1.37, "Ca2": 1.29}, "mean_basin_volumes_Å3": {"Ca": 15.4, "Sn": 55.3, "O": 16.2}, "electrons_outside_the_atoms_per_formula_unit": 0.98}, "ground_state": {"method": "r²SCAN", "program": "our DFT code", "energy_above_hull_meV_per_atom": 20, "magnetic_order": "none"}, "notes_on_the_results": {"notes": ["The density has maxima away from the nuclei, whose 0.98 electrons per formula unit belong to no atom.", "The basins leave out 3% of the cell, where the density is under 0.001 electrons per bohr³ or belongs to no atom.", "The remaining notes are on the crystal's structure and ground state.", "In r²SCAN, a gap as narrow as this crystal's is often half the real one, or less."]}, "run_times": {"this_property": ["Our DFT code, r²SCAN single point with Bader charges (14 atoms, 144 k-points): 18 s on 4 vCPUs (AMD EPYC)."]}}